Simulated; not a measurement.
{"formula": "Pm2Sm3PuN6", "space_group": "C2/m", "property": "relaxed structure and formation energy", "method": {"name": "r²SCAN", "program": "our DFT code", "known_error": "On compounds of Pa to Cm in our tests, with or without rVV10, it missed over 50 measured formation enthalpies by 0.07 to 0.08 eV per atom and 147 volumes by 2.2% on average."}, "notes": ["A learned potential took the relaxation's first steps, and DFT finished it. No distortion of lower symmetry was looked for, except any that an order of spins or orbitals brings, so the crystal may be unstable against one.", "The values with spin–orbit coupling rest on a further run, with no atom moved and the spins started along c. All the others leave it out. The coupling's change in the states at the Fermi level is from a coarse mesh of k-points, which in our tests left it up to 0.06 per eV per atom off.", "The hull is built from a list of measured and predicted phases of these elements, in the same method. Most of those were relaxed by a learned potential and then loosely by DFT, which in a few left the potential's cell as it was.", "The density takes Pm's mass number as 145.", "The density takes Pu's mass number as 244.", "The states at the Fermi level are averaged over about 0.1 eV.", "A label such as Sm1 counts that element's sites, in the structure's order.", "Our list of phases has no other structure of this formula, so none was compared.", "Pm and Sm are calculated as trivalent, with their 4f electrons held in the core, so those moments and levels are left out. Their PAW files are pslibrary's, regenerated with an added f projector that was set by agreement with VASP.", "Holding 4f in the core leaves false steps in formation energy from one lanthanide to the next. The energy above the hull mostly cancels these steps. A frozen 4f shell overstates the lanthanides' contraction.", "A partly filled 5f shell has several states in r²SCAN, and a calculation can end in one that is up to 0.1 eV per atom above the lowest, with another gap and another ranking of the magnetic orders. In our tests, r²SCAN's volumes for metals with moments on plutonium ran from 6% too small to 10% too large.", "The moments on plutonium are the spins alone, without the orbital moment, which opposes the spin and is usually as large or larger. The real moments on plutonium, and their order, may be quite different, and in many such metals they vanish.", "DFT can miss strong correlation in the 5f bands of plutonium, so the real states at the Fermi level may be quite different.", "The formation energy isn't corrected for spin–orbit coupling.", "Its values with spin–orbit coupling are our DFT code's without it, plus the changes that VASP finds in r²SCAN, since our DFT code can't add it with our PAW files that hold 4f electrons in the core.", "r²SCAN can give a metal moments that are too large, or that the real one lacks, and can choose the wrong order."], "caution": "Some of these results are doubtful; see the notes after them.", "structure": {"cell": {"a": 6.181, "b": 10.702, "c": 6.182, "beta": 109.49}, "sites": [["Pm", "4g", 0, 0.1667, 0], ["Sm", "2c", 0, 0, 0.5], ["Sm", "4h", 0, 0.3342, 0.5], ["Pu", "2b", 0, 0.5, 0], ["N", "4i", 0.2604, 0, 0.2467], ["N", "8j", 0.2426, 0.3395, 0.2462]], "relaxed_in": "r²SCAN", "before_relaxation": {"source": "a calculated one from the Alexandria database", "space_group": "C2/m", "cell": {"a": 6.186, "b": 10.703, "c": 6.182, "beta": 109.52}, "sites": [["Pm", "4g", 0, 0.1664, 0], ["Sm", "2c", 0, 0, 0.5], ["Sm", "4h", 0, 0.3341, 0.5], ["Pu", "2b", 0, 0.5, 0], ["N", "4i", 0.2632, 0, 0.2435], ["N", "8j", 0.2387, 0.3419, 0.2422]]}}, "values": {"formation_energy_eV_per_atom": -1.697, "energy_above_hull_meV_per_atom": 0, "band_gap_eV": 0.0, "states_at_fermi_level_per_eV_per_atom": 0.28, "unenhanced_sommerfeld_coefficient_mJ_per_K2_per_mol_of_atoms": 0.67, "density_g_per_cm3": 9.21, "volume_Å3_per_atom": 16.06, "magnetic_order_without_4f_moments": "ferromagnetic", "kind_of_order_is_decided_in_this_method": false, "net_moment_without_4f_moments_μB_per_formula_unit": 4.42, "band_gap_with_spin_orbit_eV": 0.0, "states_at_fermi_level_with_spin_orbit_per_eV_per_atom": 0.28, "dimensions_of_bonding": 3, "is_polar": false, "nearest_neighbours_Å": {"Pu–N": 2.45, "Sm–N": 2.5, "Pm–N": 2.54}, "neighbours": {"Pm": "6 N at 2.54 Å, 3 Pu at 3.57 Å, 3 Pm at 3.57 Å and 6 Sm at 3.57 Å [PmN₆ octahedron]", "Sm1": "6 N (4 at 2.51 and 2 at 2.59 Å), 6 Sm (4 at 3.56 and 2 at 3.58 Å), 2 Pu at 3.57 Å and 4 Pm at 3.57 Å [SmN₆ octahedron, angles 87 to 93°]", "Sm2": "6 N (2 at 2.50, 2 at 2.51 and 2 at 2.60 Å), 6 Sm (1 at 3.55, 2 at 3.56 and 3 at 3.58 Å), 2 Pu at 3.56 Å and 4 Pm at 3.57 Å [SmN₆ octahedron]", "Pu": "6 N at 2.45 Å, 6 Sm (4 at 3.56 and 2 at 3.57 Å) and 6 Pm at 3.57 Å [PuN₆ octahedron]", "N1": "1 Pu at 2.45 Å, 3 Sm (2 at 2.50 and 1 at 2.59 Å) and 2 Pm at 2.54 Å", "N2": "1 Pu at 2.45 Å, 3 Sm (2 at 2.51 and 1 at 2.60 Å) and 2 Pm at 2.54 Å"}, "lowest_mixture_of_other_formulas": [{"formula": "PmN", "space_group": "Fm-3m", "share_of_atoms": 0.333, "formation_energy_eV_per_atom": -1.671, "structure_is_from": "the Materials Project"}, {"formula": "SmN", "space_group": "Fm-3m", "share_of_atoms": 0.333, "formation_energy_eV_per_atom": -1.745, "structure_is_from": "the Materials Project"}, {"formula": "SmPuN2", "space_group": "R-3m", "share_of_atoms": 0.333, "formation_energy_eV_per_atom": -1.668, "structure_is_by_analogy": true}], "energy_above_that_mixture_meV_per_atom": -3}, "notes_on_the_results": {"notes": ["Through its 6 N, Pm shares edges with 3 Pm, 6 Sm and 3 Pu, and corners with 6 Sm. Through its 6 N, each Sm shares edges with 4 Pm, 6 Sm and 2 Pu, and corners with 4 Pm and 2 Pu. Through its 6 N, Pu shares edges with 6 Pm and 6 Sm, and corners with 6 Sm.", "The formation energy is relative to double hcp Pm, rhombohedral Sm, distorted δ-Pu (not its usual form, antiferromagnetic in r²SCAN, unlike the real metal) and N₂ molecules.", "Promethium and plutonium have no stable isotopes, so this crystal is radioactive.", "The magnetic order is undecided, since the lowest states are too close to rank with confidence."]}, "run_times": {"relaxation_and_ground_state": ["The learned potential PET-OMat, first guess at the structure, which DFT may not use (12 atoms): 13 s on 4 vCPUs (AMD EPYC).", "Our DFT code, r²SCAN single point (12 atoms, 60 k-points, spin-polarised): 3.9 min on 4 vCPUs (Intel Xeon).", "Our DFT code, r²SCAN single point, 13 runs (spin-polarised): from 9 s (12 atoms, 192 k-points, light settings) to 4.5 min (48 atoms, 72 k-points, light settings) on 16 vCPUs, summing to 18 min.", "Our DFT code, r²SCAN relaxation (12 atoms, 6×6×6 k-mesh, spin-polarised, 7 steps): 2.9 min on 16 vCPUs (Intel Xeon).", "Our DFT code, r²SCAN single point with band energies (12 atoms, 8×8×8 k-mesh, bands at 306 k-points, spin-polarised): 1.7 min on 16 vCPUs (Intel Xeon)."]}}